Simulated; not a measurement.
{"material": "amorphous SiO₂/largely crystalline HfO₂ with an oxide layer of 50% Al and 50% Tc", "family": "dipole layers between amorphous silica and largely crystalline hafnia", "design": {"dopant": "Tc", "codopant": "Al", "share": 50}, "added_cations_1e14_per_cm2": {"Al": 3.63, "Tc": 3.63}, "method": "Learned potentials made this structure. NEP89 quenched the two films, and PET-MAD relaxed them, and then, with every mass set to 25 u, melted the middle of the stack at 5000 K, held it at 3200 K for 4.5 ps, cooled it to 1400 K in 9 ps and then to 100 K, and relaxed it. r²SCAN at 500 eV (PAW, Γ point, dipole correction) then relaxed it for up to 12 steps, towards 0.12 eV/Å. Atoms tagged 0 stayed where the potentials put them, and those tagged 2 moved as one body. The undoped stacks' and crystalline oxides' values were calculated beforehand in the DFT code, with the same PAW files. A threshold shift is the vacuum step of a blank, which is the same stack with a layer of HfO₂, less this stack's. In trials with Tc alone, no chain of bonds joined the silica to the hafnia in 8 of 11 cells. The shift of such a cell is that of two separate faces with the oxide between them, and not of a bonded gate stack.", "check_against_measurements": "This method missed its check: for six elements, differences between mean shifts were 0.32 V off, where 0.25 was allowed and predicting no change gives 0.44. That supports a large change's direction, and not its size. The other quantities are unchecked. Measured with Al alone, in other stacks: +40 mV for each 10¹⁴/cm² (Suarez-Segovia et al., IEEE Electron Device Letters), and +0.12 V for 0.56 nm of its oxide (Zheng et al., IEEE Transactions on Electron Devices, 2022). No measured shift was compared for Tc.", "limits": "There is no silicon channel, gate metal or fixed charge, and the layer was put at the interface by hand. The potentials have no explicit long-range electrostatics. PET-MAD's energies favour large dipoles more than r²SCAN's do, so it probably exaggerates differences between layers. The slab's free faces can set its gap. The melt's height is fixed by an assumed volume for each oxide, which the added thickness mostly repeats.", "note": "This is one small glass. Its step scatters from glass to glass by 0.6 to 1.2 V, depending on the layer, so only the mean of many is a prediction. A state's shares are as the DFT code divides it among the atoms, and another division would give other shares.", "zero_of_the_shifts": "The blank only adds HfO₂ to HfO₂, which should shift nothing, yet its vacuum step lies 0.26 ± 0.05 V from that of the stack with no layer, for an unknown cause. So the zero of these shifts is unsure by about that much, and those from the blank were mostly more negative than the measured ones.", "r2SCAN": {"vacuum_step_hafnia_less_silica_eV": -2.27, "slab_gap_eV": 1.209, "highest_filled_state_shares": {"O": 0.94, "Si": 0.0, "Hf": 0.06, "Al": 0.0, "Tc": 0.0}, "lowest_empty_state_shares": {"O": 0.47, "Si": 0.0, "Hf": 0.02, "Al": 0.0, "Tc": 0.5}, "threshold_shift_V": 0.326, "largest_force_left_eV_per_angstrom": 0.093, "dopants": {"Al": {"effective_coordination_number": 3.87, "oxygen_bond_angstrom": 1.757, "share_of_its_oxygens_on_Si": 0.46, "share_of_its_oxygens_on_Hf": 0.31}, "Tc": {"effective_coordination_number": 3.98, "oxygen_bond_angstrom": 1.731, "share_of_its_oxygens_on_Si": 0.0, "share_of_its_oxygens_on_Hf": 0.44}}, "Si_O_Si_bridges": 45, "oxygens_on_one_Si": 6, "O_O_bonds": 0}, "structure_from_the_learned_potentials": {"cell_angstrom": [10.5, 10.5, 30.0], "elements": "O O O O O Si Si O Si Si Si Si O O O O O O Si O O O Si O Si Si O Si Si O O O O O O Si O O O O Si O O O O Si Si Si O O O Si Si Si O O O O O O O Si O O O Si O O Si Si O O Hf Hf O Hf Hf O Hf O O O O O Hf O O O O Hf O O Hf Hf Hf Hf Hf O Hf O O Hf Hf O O O O O O O O Hf O O Hf O Hf O O O O O Hf O O Hf O O O O O Hf O O O O Hf O Hf O O O Hf O O Al O O O O Tc O O O Al O O O O Al O O Tc O Al Tc O O O O Tc O", "tags": "1110001010101101001111000100110001011100111010110101001111011100011100002121211222111211111221211111222121112222222222212111111221222111211212221111111111111111111111111111", "positions_angstrom": [[6.938, 0.62, 9.207], [1.03, 7.997, 9.291], [9.058, 10.26, 10.366], [3.056, 2.138, 5.125], [9.836, 2.84, 7.417], [6.588, 8.017, 8.374], [8.577, 8.697, 13.223], [6.633, 6.939, 7.17], [2.641, 8.233, 9.149], [5.746, 5.693, 6.682], [4.057, 3.658, 13.509], [9.728, 3.36, 5.863], [7.637, 1.695, 11.445], [3.743, 2.069, 13.285], [7.892, 8.933, 8.22], [2.461, 1.432, 11.112], [4.562, 0.267, 6.292], [6.863, 2.815, 7.358], [7.94, 6.848, 10.898], [0.928, 3.566, 11.393], [5.537, 3.942, 12.991], [6.779, 7.206, 9.779], [1.737, 2.535, 5.958], [1.404, 1.349, 7.035], [3.181, 6.99, 6.538], [0.435, 6.524, 9.685], [0.522, 5.616, 8.367], [4.098, 9.515, 7.159], [8.908, 0.672, 11.706], [3.317, 10.03, 12.653], [2.936, 9.624, 8.31], [5.341, 8.984, 8.048], [10.031, 4.957, 5.988], [10.341, 1.37, 11.949], [1.696, 6.51, 6.136], [0.967, 2.023, 11.0], [3.254, 8.3, 10.645], [2.053, 7.763, 13.066], [3.284, 7.019, 8.172], [5.412, 4.876, 8.043], [3.684, 0.982, 12.066], [0.536, 1.796, 9.482], [7.478, 5.714, 11.936], [1.871, 3.975, 6.727], [2.946, 4.58, 12.721], [6.883, 3.196, 5.763], [0.761, 7.034, 13.77], [1.532, 4.923, 11.972], [3.531, 8.483, 6.036], [0.487, 5.636, 12.975], [0.426, 2.668, 5.003], [3.32, 8.437, 12.275], [5.512, 3.273, 8.158], [0.095, 1.511, 7.99], [9.401, 6.525, 10.206], [8.143, 8.191, 11.757], [1.571, 5.934, 10.705], [9.978, 8.017, 13.676], [6.562, 4.777, 5.633], [5.103, 0.895, 11.269], [8.697, 10.306, 13.046], [8.334, 10.308, 8.919], [9.449, 0.382, 7.892], [4.343, 6.039, 5.958], [8.344, 2.953, 5.155], [6.35, 1.526, 10.435], [5.709, 2.838, 9.703], [4.707, 7.807, 12.771], [0.892, 5.282, 6.828], [4.426, 1.811, 5.916], [4.299, 2.592, 7.339], [5.72, 2.302, 5.068], [7.35, 1.793, 24.567], [0.337, 2.784, 20.764], [2.097, 0.649, 24.987], [0.482, 8.294, 20.93], [3.849, 1.8, 24.567], [5.496, 1.597, 21.132], [9.007, 0.384, 19.702], [2.094, 5.903, 24.995], [0.346, 3.053, 22.988], [9.097, 8.342, 24.936], [0.961, 6.526, 15.276], [0.654, 9.31, 16.127], [3.731, 2.67, 20.883], [5.601, 0.649, 24.99], [4.302, 1.742, 18.829], [5.614, 4.2, 21.32], [0.334, 4.525, 19.42], [7.279, 2.766, 20.924], [2.045, 1.733, 20.873], [0.344, 5.578, 23.18], [3.844, 7.053, 24.565], [3.924, 3.227, 17.447], [9.097, 9.71, 23.458], [5.669, 5.388, 19.65], [7.401, 7.999, 20.798], [7.271, 4.069, 19.366], [8.92, 5.293, 19.507], [5.604, 6.907, 21.093], [9.094, 5.901, 24.997], [0.346, 1.796, 24.568], [5.598, 9.714, 23.462], [7.302, 1.401, 19.374], [5.596, 5.905, 24.994], [5.502, 9.455, 21.31], [7.311, 9.416, 19.462], [3.834, 4.111, 19.385], [7.349, 0.328, 23.169], [5.596, 3.091, 24.942], [9.097, 3.088, 24.95], [2.096, 9.716, 23.458], [2.093, 8.344, 24.93], [0.346, 8.304, 22.978], [7.347, 7.05, 24.567], [0.346, 0.331, 23.172], [9.096, 4.46, 23.475], [7.356, 3.05, 22.989], [5.593, 8.345, 24.936], [9.37, 6.985, 20.593], [3.847, 8.305, 22.978], [10.168, 3.022, 15.687], [2.167, 5.361, 19.49], [2.163, 9.363, 21.37], [3.076, 9.244, 16.89], [5.627, 0.216, 19.604], [2.152, 4.247, 21.293], [7.351, 8.3, 22.98], [3.846, 5.577, 23.182], [1.865, 7.003, 17.982], [3.85, 0.331, 23.174], [5.596, 4.465, 23.472], [2.098, 3.09, 24.942], [9.039, 1.679, 21.278], [8.996, 4.234, 21.266], [3.983, 6.628, 19.215], [0.345, 7.052, 24.564], [0.216, 9.285, 19.092], [3.854, 8.074, 20.906], [9.095, 0.644, 24.988], [9.186, 9.469, 21.302], [7.348, 5.577, 23.181], [2.094, 4.463, 23.471], [3.848, 3.053, 22.985], [7.688, 2.577, 16.687], [5.763, 7.906, 14.12], [5.328, 4.662, 17.343], [4.947, 9.32, 14.995], [6.442, 1.12, 14.803], [2.292, 4.431, 17.371], [3.777, 7.946, 17.675], [7.972, 4.411, 14.571], [5.413, 7.807, 17.259], [7.285, 6.579, 19.283], [6.781, 5.066, 13.362], [3.602, 6.59, 16.163], [8.976, 4.913, 17.329], [7.401, 8.398, 14.257], [4.114, 9.163, 19.19], [1.963, 5.981, 16.519], [9.355, 7.54, 17.23], [1.972, 6.922, 20.771], [10.099, 9.039, 17.395], [10.365, 1.697, 19.164], [4.902, 5.454, 15.805], [5.316, 0.356, 15.763], [4.027, 1.481, 16.11], [5.935, 6.17, 14.586], [4.032, 4.03, 15.137], [8.926, 10.291, 17.376], [8.706, 3.748, 16.054], [5.978, 0.038, 17.305]]}, "structure_after_r2SCAN": {"cell_angstrom": [10.5, 10.5, 30.0], "elements": "O O O O O Si Si O Si Si Si Si O O O O O O Si O O O Si O Si Si O Si Si O O O O O O Si O O O O Si O O O O Si Si Si O O O Si Si Si O O O O O O O Si O O O Si O O Si Si O O Hf Hf O Hf Hf O Hf O O O O O Hf O O O O Hf O O Hf Hf Hf Hf Hf O Hf O O Hf Hf O O O O O O O O Hf O O Hf O Hf O O O O O Hf O O Hf O O O O O Hf O O O O Hf O Hf O O O Hf O O Al O O O O Tc O O O Al O O O O Al O O Tc O Al Tc O O O O Tc O", "tags": "1110001010101101001111000100110001011100111010110101001111011100011100002121211222111211111221211111222121112222222222212111111221222111211212221111111111111111111111111111", "positions_angstrom": [[6.938, 0.621, 9.205], [1.025, 8.027, 9.26], [9.062, 10.276, 10.362], [3.056, 2.138, 5.125], [9.836, 2.84, 7.417], [6.588, 8.017, 8.374], [8.548, 8.758, 13.152], [6.633, 6.939, 7.17], [2.638, 8.236, 9.127], [5.746, 5.693, 6.682], [4.059, 3.691, 13.441], [9.728, 3.36, 5.863], [7.658, 1.749, 11.408], [3.786, 2.093, 13.255], [7.892, 8.933, 8.22], [2.486, 1.512, 11.086], [4.562, 0.267, 6.292], [6.863, 2.815, 7.358], [7.928, 6.891, 10.862], [0.903, 3.602, 11.349], [5.547, 3.997, 12.967], [6.752, 7.198, 9.766], [1.737, 2.535, 5.958], [1.404, 1.349, 7.035], [3.181, 6.99, 6.538], [0.429, 6.561, 9.653], [0.522, 5.616, 8.367], [4.098, 9.515, 7.159], [8.92, 0.722, 11.674], [3.287, 10.07, 12.602], [2.936, 9.624, 8.31], [5.341, 8.984, 8.048], [10.031, 4.957, 5.988], [10.362, 1.394, 11.947], [1.696, 6.51, 6.136], [0.974, 2.054, 10.981], [3.255, 8.308, 10.617], [2.061, 7.792, 13.018], [3.284, 7.019, 8.172], [5.412, 4.876, 8.043], [3.695, 1.014, 12.024], [0.53, 1.795, 9.481], [7.516, 5.73, 11.883], [1.871, 3.975, 6.727], [2.948, 4.593, 12.65], [6.883, 3.196, 5.763], [0.736, 7.096, 13.666], [1.529, 4.947, 11.921], [3.531, 8.483, 6.036], [0.505, 5.649, 12.953], [0.426, 2.668, 5.003], [3.32, 8.479, 12.23], [5.512, 3.273, 8.158], [0.095, 1.511, 7.99], [9.406, 6.616, 10.198], [8.008, 8.25, 11.724], [1.561, 5.979, 10.681], [9.974, 8.077, 13.484], [6.562, 4.777, 5.633], [5.128, 0.893, 11.265], [8.668, 10.365, 13.014], [8.333, 10.312, 8.91], [9.449, 0.382, 7.892], [4.343, 6.039, 5.958], [8.344, 2.953, 5.155], [6.361, 1.542, 10.418], [5.705, 2.85, 9.709], [4.71, 7.868, 12.738], [0.892, 5.282, 6.828], [4.426, 1.811, 5.916], [4.299, 2.592, 7.339], [5.72, 2.302, 5.068], [7.305, 1.96, 24.377], [0.292, 2.949, 20.584], [2.052, 0.816, 24.796], [0.426, 8.488, 20.736], [3.804, 1.967, 24.376], [5.472, 1.757, 20.967], [8.966, 0.568, 19.511], [2.049, 6.07, 24.804], [0.301, 3.22, 22.798], [9.052, 8.51, 24.745], [0.849, 6.673, 15.208], [0.629, 9.589, 15.915], [3.706, 2.818, 20.72], [5.556, 0.816, 24.799], [4.256, 1.873, 18.667], [5.574, 4.364, 21.128], [0.298, 4.692, 19.261], [7.24, 2.945, 20.741], [2.004, 1.913, 20.724], [0.299, 5.745, 22.989], [3.799, 7.22, 24.374], [3.854, 3.363, 17.29], [9.052, 9.878, 23.267], [5.636, 5.551, 19.451], [7.363, 8.168, 20.605], [7.253, 4.241, 19.174], [8.888, 5.468, 19.338], [5.565, 7.076, 20.904], [9.049, 6.068, 24.807], [0.301, 1.963, 24.377], [5.553, 9.881, 23.271], [7.258, 1.58, 19.194], [5.551, 6.072, 24.803], [5.425, 9.619, 21.093], [7.273, 9.585, 19.275], [3.798, 4.241, 19.219], [7.304, 0.495, 22.979], [5.551, 3.258, 24.751], [9.052, 3.255, 24.759], [2.051, 9.884, 23.268], [2.048, 8.511, 24.74], [0.301, 8.471, 22.787], [7.302, 7.217, 24.376], [0.301, 0.498, 22.981], [9.051, 4.627, 23.284], [7.311, 3.218, 22.798], [5.548, 8.512, 24.746], [9.333, 7.16, 20.406], [3.802, 8.472, 22.788], [10.34, 3.309, 15.523], [2.144, 5.492, 19.348], [2.118, 9.524, 21.168], [3.132, 9.421, 16.591], [5.598, 0.403, 19.423], [2.134, 4.427, 21.112], [7.306, 8.467, 22.789], [3.801, 5.744, 22.991], [1.916, 7.27, 17.744], [3.805, 0.498, 22.983], [5.552, 4.632, 23.281], [2.053, 3.258, 24.751], [9.004, 1.848, 21.084], [8.952, 4.402, 21.089], [3.944, 6.768, 19.035], [0.3, 7.219, 24.373], [0.072, 9.425, 18.854], [3.808, 8.217, 20.726], [9.05, 0.811, 24.797], [9.145, 9.648, 21.11], [7.304, 5.744, 22.99], [2.049, 4.631, 23.28], [3.803, 3.22, 22.794], [7.903, 2.729, 16.587], [5.802, 7.996, 14.044], [5.28, 4.785, 17.22], [5.028, 9.515, 14.811], [6.473, 1.385, 14.763], [2.237, 4.617, 17.257], [3.698, 8.13, 17.489], [8.039, 4.542, 14.471], [5.32, 7.92, 17.022], [7.249, 6.749, 19.101], [6.784, 5.135, 13.295], [3.562, 6.695, 15.987], [9.045, 5.163, 17.172], [7.44, 8.453, 14.261], [4.005, 9.298, 18.964], [1.934, 6.118, 16.355], [9.226, 7.854, 16.858], [1.903, 7.106, 20.536], [10.003, 9.315, 17.119], [10.359, 1.851, 18.983], [4.87, 5.56, 15.679], [5.337, 0.531, 15.629], [4.001, 1.594, 16.001], [5.944, 6.25, 14.502], [3.995, 4.106, 15.066], [8.869, 10.601, 17.154], [8.843, 3.942, 15.93], [5.969, 0.18, 17.177]]}, "run_times": ["melt and quench of 2 cells with the learned potential PET-MAD, 64 runs (172 atoms): 3,551 to 6,414 s each on 4 vCPUs (AMD EPYC, Intel Xeon).", "r²SCAN relaxation, 128 runs (172 atoms): 168 to 1,793 s each on 16 vCPUs (AMD EPYC, Intel Xeon).", "HSE06 single point, 2 runs (172 atoms): 1,101 to 1,253 s each on 16 vCPUs (AMD EPYC, Intel Xeon)."]}